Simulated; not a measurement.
{"material": "amorphous SiO₂/largely crystalline HfO₂ with an oxide layer of Po", "family": "dipole layers between amorphous silica and largely crystalline hafnia", "design": {"dopant": "Po", "codopant": null, "share": 50}, "added_cations_1e14_per_cm2": {"Po": 7.26}, "method": "Learned potentials made this structure. NEP89 quenched the two films, and PET-MAD relaxed them, and then, with every mass set to 25 u, melted the middle of the stack at 5000 K, held it at 3200 K for 4.5 ps, cooled it to 1400 K in 9 ps and then to 100 K, and relaxed it. r²SCAN at 500 eV (PAW, Γ point, dipole correction) then relaxed it for up to 12 steps, towards 0.12 eV/Å. Atoms tagged 0 stayed where the potentials put them, and those tagged 2 moved as one body. The undoped stacks' and crystalline oxides' values were calculated beforehand in the DFT code, with the same PAW files. A threshold shift is the vacuum step of a blank, which is the same stack with a layer of HfO₂, less this stack's.", "check_against_measurements": "This method missed its check: for six elements, differences between mean shifts were 0.32 V off, where 0.25 was allowed and predicting no change gives 0.44. That supports a large change's direction, and not its size. The other quantities are unchecked. No measured shift was compared for Po.", "limits": "There is no silicon channel, gate metal or fixed charge, and the layer was put at the interface by hand. The potentials have no explicit long-range electrostatics. PET-MAD's energies favour large dipoles more than r²SCAN's do, so it probably exaggerates differences between layers. The slab's free faces can set its gap. The melt's height is fixed by an assumed volume for each oxide, which the added thickness mostly repeats.", "note": "This is one small glass. Its step scatters from glass to glass by 0.6 to 1.2 V, depending on the layer, so only the mean of many is a prediction. A state's shares are as the DFT code divides it among the atoms, and another division would give other shares.", "zero_of_the_shifts": "The blank only adds HfO₂ to HfO₂, which should shift nothing, yet its vacuum step lies 0.26 ± 0.05 V from that of the stack with no layer, for an unknown cause. So the zero of these shifts is unsure by about that much, and those from the blank were mostly more negative than the measured ones.", "threshold_shift_of_all_cells_V": {"mean": -0.785, "standard_error": 0.059, "cells": 126, "mean_from_the_stack_with_no_layer": -0.517}, "r2SCAN": {"vacuum_step_hafnia_less_silica_eV": -1.067, "slab_gap_eV": 2.248, "highest_filled_state_shares": {"O": 0.95, "Si": 0.0, "Hf": 0.05, "Po": 0.0}, "lowest_empty_state_shares": {"O": 0.48, "Si": 0.0, "Hf": 0.05, "Po": 0.47}, "threshold_shift_V": -0.503, "largest_force_left_eV_per_angstrom": 0.116, "dopants": {"Po": {"effective_coordination_number": 3.47, "oxygen_bond_angstrom": 2.063, "share_of_its_oxygens_on_Si": 0.32, "share_of_its_oxygens_on_Hf": 0.64}}, "Si_O_Si_bridges": 43, "oxygens_on_one_Si": 11, "O_O_bonds": 0}, "structure_from_the_learned_potentials": {"cell_angstrom": [10.5, 10.5, 30.0], "elements": "O Si Si O O Si Si O O Si O O O O O O Si Si O O O O O Si O O O O O Si O O Si Si Si O O O O O Si O Si O O Si O Si O O O O O O Si Si Si O Si O Si O O O O O Si Si Si O O O O O O O Hf O O Hf Hf O Hf O Hf O O Hf O O O Hf O O Hf O Hf O O Hf O O O O Hf O O O Hf Hf O O O Hf O Hf O Hf O O O Hf O Hf O Hf O O O Hf O O Hf O O Hf O Hf O O O Hf O O Po O Po Po O O O O Po O Po O O O O Po O O O O Po O Po O", "tags": "011101101001001000001100111100000101100011010011010001100011010011011000122121121211212112122221111211222212211222212111211221121211122122112122111111111111111111111111", "positions_angstrom": [[3.617, 1.126, 7.592], [9.553, 0.518, 11.989], [7.144, 7.513, 14.958], [7.325, 0.707, 9.87], [2.63, 7.328, 5.765], [1.63, 7.612, 14.42], [3.7, 0.1, 10.838], [6.095, 4.151, 6.002], [0.326, 6.627, 14.354], [1.507, 3.139, 6.388], [9.418, 0.23, 6.219], [1.688, 8.233, 10.168], [2.141, 4.634, 6.149], [0.182, 6.115, 6.211], [4.324, 4.889, 16.918], [10.441, 2.784, 6.056], [6.279, 2.517, 6.193], [1.749, 6.162, 6.541], [7.219, 9.412, 7.071], [8.988, 1.961, 8.142], [2.411, 10.296, 11.778], [7.905, 0.849, 12.226], [2.459, 2.173, 5.491], [8.832, 9.543, 7.172], [6.118, 2.803, 10.35], [4.028, 9.091, 10.331], [8.112, 6.377, 11.011], [0.235, 3.919, 13.064], [9.32, 8.074, 6.776], [2.61, 7.685, 8.861], [4.846, 8.746, 6.532], [6.202, 2.205, 7.792], [6.778, 5.261, 6.993], [6.897, 6.323, 12.079], [9.443, 6.507, 7.147], [7.138, 7.285, 13.363], [5.161, 0.49, 11.405], [1.699, 2.822, 7.983], [9.465, 6.393, 8.779], [7.808, 2.2, 5.741], [0.555, 4.536, 11.587], [5.582, 6.955, 11.313], [3.26, 8.761, 6.309], [0.251, 6.168, 11.347], [5.09, 1.649, 5.476], [9.194, 1.832, 6.517], [3.144, 1.4, 9.997], [1.393, 8.982, 11.618], [9.324, 9.931, 8.67], [9.803, 4.217, 10.508], [3.969, 6.852, 9.175], [2.619, 8.9, 7.786], [6.53, 4.688, 8.493], [4.071, 4.374, 19.726], [6.567, 1.37, 11.221], [3.077, 2.262, 8.619], [6.088, 8.315, 7.438], [6.265, 6.781, 6.948], [9.479, 5.846, 10.318], [9.838, 1.214, 10.544], [3.602, 1.123, 5.961], [10.166, 1.215, 13.289], [8.343, 5.433, 6.648], [1.749, 6.509, 8.149], [10.345, 9.548, 11.828], [7.682, 9.014, 15.208], [5.746, 3.326, 8.87], [8.838, 0.857, 9.32], [4.945, 7.779, 10.107], [5.972, 8.356, 9.071], [3.092, 10.142, 5.458], [4.138, 3.494, 8.719], [8.219, 7.721, 19.472], [0.213, 8.062, 22.518], [0.261, 9.813, 24.473], [9.184, 9.629, 17.618], [1.627, 9.811, 22.998], [2.555, 8.127, 18.009], [5.526, 8.73, 18.068], [6.876, 2.804, 23.016], [2.272, 8.168, 20.093], [5.465, 1.059, 22.528], [8.436, 2.665, 18.392], [10.443, 6.951, 17.184], [9.468, 4.555, 24.108], [1.685, 6.332, 20.825], [8.32, 9.809, 24.538], [2.085, 4.439, 20.034], [3.793, 5.617, 13.133], [7.987, 4.554, 22.73], [0.266, 4.882, 19.103], [6.876, 6.305, 23.016], [3.063, 9.809, 24.532], [8.322, 6.308, 24.538], [1.627, 2.81, 22.995], [1.892, 10.054, 20.708], [4.127, 3.021, 17.951], [0.262, 8.355, 19.357], [1.739, 4.217, 15.464], [6.879, 9.806, 23.012], [1.867, 8.068, 12.889], [4.238, 1.397, 19.256], [5.506, 2.804, 24.489], [5.46, 4.554, 22.53], [1.626, 6.311, 22.998], [2.742, 8.061, 22.714], [6.143, 6.094, 18.609], [7.99, 8.056, 22.725], [9.466, 8.057, 24.108], [6.048, 4.607, 20.158], [2.921, 6.892, 15.22], [5.462, 8.05, 22.529], [8.321, 2.804, 24.542], [9.468, 1.058, 24.107], [5.507, 6.303, 24.489], [0.725, 8.915, 17.265], [0.21, 4.56, 22.517], [5.827, 1.015, 20.323], [1.425, 0.158, 17.874], [6.568, 2.762, 20.899], [0.263, 2.81, 24.474], [4.196, 8.164, 16.715], [4.272, 9.814, 15.751], [4.209, 4.558, 24.11], [5.505, 9.807, 24.479], [3.561, 4.84, 15.033], [6.419, 1.282, 15.007], [2.744, 1.059, 22.712], [7.325, 1.007, 18.924], [4.209, 8.057, 24.11], [8.226, 4.384, 19.741], [6.779, 6.273, 20.981], [1.464, 1.282, 19.469], [2.74, 4.563, 22.714], [0.262, 6.308, 24.475], [6.002, 7.857, 19.839], [0.215, 1.064, 22.516], [4.21, 1.057, 24.109], [1.294, 8.858, 15.399], [1.689, 2.787, 20.938], [7.993, 1.057, 22.722], [6.494, 5.158, 16.879], [3.064, 2.81, 24.525], [3.064, 6.312, 24.53], [10.065, 5.535, 15.914], [6.61, 9.681, 20.767], [9.082, 9.55, 19.656], [9.472, 5.875, 20.289], [4.04, 2.2, 16.166], [8.566, 1.647, 16.573], [4.124, 7.635, 20.21], [10.04, 1.759, 19.233], [0.599, 2.496, 14.605], [2.011, 1.084, 14.677], [4.05, 4.065, 11.922], [5.75, 7.076, 15.754], [2.167, 3.037, 18.465], [5.927, 2.306, 12.667], [3.5, 3.137, 13.665], [7.203, 3.118, 13.964], [2.068, 4.126, 11.164], [8.331, 4.242, 17.045], [6.591, 4.801, 12.528], [6.19, 3.458, 18.261], [7.251, 0.093, 16.556], [5.872, 4.155, 15.096], [4.108, 1.04, 14.535], [8.043, 6.317, 15.662]]}, "structure_after_r2SCAN": {"cell_angstrom": [10.5, 10.5, 30.0], "elements": "O Si Si O O Si Si O O Si O O O O O O Si Si O O O O O Si O O O O O Si O O Si Si Si O O O O O Si O Si O O Si O Si O O O O O O Si Si Si O Si O Si O O O O O Si Si Si O O O O O O O Hf O O Hf Hf O Hf O Hf O O Hf O O O Hf O O Hf O Hf O O Hf O O O O Hf O O O Hf Hf O O O Hf O Hf O Hf O O O Hf O Hf O Hf O O O Hf O O Hf O O Hf O Hf O O O Hf O O Po O Po Po O O O O Po O Po O O O O Po O O O O Po O Po O", "tags": "011101101001001000001100111100000101100011010011010001100011010011011000122121121211212112122221111211222212211222212111211221121211122122112122111111111111111111111111", "positions_angstrom": [[3.617, 1.126, 7.592], [9.495, 0.563, 12.012], [7.147, 7.763, 14.854], [7.299, 0.719, 9.862], [2.63, 7.328, 5.765], [1.533, 7.807, 14.359], [3.701, 0.128, 10.842], [6.095, 4.151, 6.002], [0.239, 6.809, 14.324], [1.507, 3.139, 6.388], [9.418, 0.23, 6.219], [1.679, 8.273, 10.142], [2.141, 4.634, 6.149], [0.182, 6.115, 6.211], [4.247, 5.196, 16.759], [10.441, 2.784, 6.056], [6.279, 2.517, 6.193], [1.749, 6.162, 6.541], [7.219, 9.412, 7.071], [8.988, 1.961, 8.142], [2.386, 10.347, 11.745], [7.845, 0.81, 12.224], [2.459, 2.173, 5.491], [8.832, 9.543, 7.172], [6.116, 2.819, 10.346], [4.042, 9.108, 10.363], [8.159, 6.45, 11.006], [0.233, 3.962, 13.004], [9.32, 8.074, 6.776], [2.61, 7.685, 8.861], [4.846, 8.746, 6.532], [6.202, 2.205, 7.792], [6.778, 5.261, 6.993], [6.938, 6.424, 12.056], [9.443, 6.507, 7.147], [7.153, 7.484, 13.266], [5.137, 0.532, 11.455], [1.699, 2.822, 7.983], [9.465, 6.393, 8.779], [7.808, 2.2, 5.741], [0.568, 4.554, 11.522], [5.588, 6.946, 11.276], [3.26, 8.761, 6.309], [0.287, 6.182, 11.299], [5.09, 1.649, 5.476], [9.194, 1.832, 6.517], [3.156, 1.418, 9.997], [1.362, 9.049, 11.571], [9.324, 9.931, 8.67], [9.8, 4.238, 10.471], [3.969, 6.852, 9.175], [2.619, 8.9, 7.786], [6.53, 4.688, 8.493], [3.985, 4.741, 19.546], [6.557, 1.392, 11.227], [3.077, 2.262, 8.619], [6.088, 8.315, 7.438], [6.265, 6.781, 6.948], [9.493, 5.869, 10.302], [9.783, 1.256, 10.563], [3.602, 1.123, 5.961], [10.03, 1.306, 13.332], [8.343, 5.433, 6.648], [1.749, 6.509, 8.149], [10.326, 9.616, 11.837], [7.649, 9.261, 15.141], [5.746, 3.326, 8.87], [8.817, 0.857, 9.318], [4.939, 7.798, 10.098], [5.972, 8.356, 9.071], [3.092, 10.142, 5.458], [4.138, 3.494, 8.719], [8.176, 8.116, 19.424], [0.071, 8.469, 22.33], [0.12, 10.22, 24.285], [9.123, 9.948, 17.554], [1.486, 10.218, 22.81], [2.5, 8.525, 17.871], [5.543, 9.09, 17.876], [6.734, 3.211, 22.829], [2.24, 8.541, 19.978], [5.323, 1.466, 22.34], [8.348, 2.945, 18.271], [10.37, 7.318, 17.13], [9.326, 4.962, 23.921], [1.576, 6.714, 20.644], [8.178, 10.216, 24.35], [2.013, 4.82, 19.865], [3.689, 5.854, 12.998], [7.846, 4.961, 22.542], [0.167, 5.225, 18.958], [6.734, 6.712, 22.828], [2.921, 10.216, 24.345], [8.18, 6.716, 24.35], [1.485, 3.217, 22.808], [1.826, 10.447, 20.523], [4.037, 3.364, 17.795], [0.244, 8.751, 19.238], [1.691, 4.388, 15.339], [6.738, 10.213, 22.824], [1.839, 8.128, 12.819], [4.066, 1.751, 19.141], [5.364, 3.212, 24.301], [5.319, 4.961, 22.342], [1.484, 6.718, 22.81], [2.6, 8.469, 22.526], [6.107, 6.445, 18.423], [7.849, 8.463, 22.537], [9.324, 8.464, 23.92], [5.945, 4.979, 19.983], [2.822, 7.116, 15.174], [5.32, 8.457, 22.342], [8.179, 3.211, 24.354], [9.326, 1.465, 23.919], [5.365, 6.71, 24.301], [0.68, 9.273, 17.131], [0.069, 4.967, 22.329], [5.688, 1.4, 20.171], [1.313, 0.57, 17.654], [6.455, 3.136, 20.714], [0.122, 3.218, 24.286], [4.166, 8.41, 16.605], [4.198, 9.986, 15.56], [4.067, 4.966, 23.922], [5.364, 10.214, 24.291], [3.461, 5.082, 14.902], [6.341, 1.532, 15.027], [2.603, 1.466, 22.524], [7.179, 1.33, 18.751], [4.068, 8.465, 23.922], [8.148, 4.702, 19.614], [6.675, 6.641, 20.801], [1.428, 1.66, 19.28], [2.599, 4.97, 22.526], [0.12, 6.716, 24.287], [5.968, 8.243, 19.686], [0.074, 1.471, 22.328], [4.069, 1.464, 23.921], [1.179, 9.114, 15.246], [1.589, 3.175, 20.748], [7.851, 1.464, 22.534], [6.454, 5.45, 16.734], [2.922, 3.217, 24.337], [2.922, 6.719, 24.342], [10.042, 5.823, 15.955], [6.475, 10.079, 20.607], [9.098, 9.88, 19.591], [9.398, 6.138, 20.193], [3.953, 2.381, 16.098], [8.535, 1.909, 16.472], [4.074, 7.93, 19.956], [9.961, 2.06, 19.114], [0.549, 2.609, 14.556], [2.015, 1.312, 14.397], [4.033, 4.313, 11.824], [5.73, 7.327, 15.612], [2.074, 3.434, 18.279], [5.949, 2.402, 12.639], [3.588, 3.36, 13.556], [7.149, 3.255, 13.953], [2.084, 4.137, 11.103], [8.29, 4.507, 16.927], [6.643, 4.924, 12.552], [6.1, 3.788, 18.116], [7.245, 0.312, 16.535], [5.853, 4.345, 15.028], [4.114, 1.275, 14.438], [8.038, 6.568, 15.575]]}, "run_times": ["melt and quench of 2 cells with the learned potential PET-MAD, 64 runs (168 atoms): 2,073 to 5,626 s each on 4 vCPUs (AMD EPYC, Intel Xeon).", "r²SCAN relaxation, 128 runs (168 atoms): 518 to 2,267 s each on 16 vCPUs (AMD EPYC, Intel Xeon).", "HSE06 single point, 4 runs (168 atoms): 678 to 897 s each on 16 vCPUs (AMD EPYC)."]}